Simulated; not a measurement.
{"material": "amorphous Si₀.₇Ta₀.₃O₂.₁₅ on InP", "family": "amorphous insulators on silicon, germanium and other cubic channels", "design": {"channel": "InP", "host": "Si", "guest": "Ta", "share": 0.3, "nitrogen": 0}, "what": "one cell of amorphous Si₀.₇Ta₀.₃O₂.₁₅", "formula": "Ta10O73Si24", "method": "Quenched from the melt with the learned potential PET-MAD, which also gave the vibrations, and relaxed with its cell in r²SCAN (our DFT code). The gap with vibrations is from one snapshot, so its difference from the gap at rest is noisy. A gap is at Γ. It passes over one filled level for every 20 anions, and up to as many empty ones that are spread over fewer than ten atoms. The optical permittivity is from r²SCAN in VASP.", "check_against_measurements": {"summary": "This method failed its check, against internal photoemission from one group on 12 channels and photoemission from seven groups on silicon. Between channels, a change in the insulator's conduction edge over the channel's valence edge was 0.68 eV off (root mean square), where 0.5 was allowed and predicting no change gives 0.70. A change of insulator was 0.69 eV off for electrons, against 0.64, and 0.87 for holes, against 0.92. Without silica, both were about twice as far off as predicting no change. Against internal photoemission, the conduction edges of insulators other than silica lay 0.5 eV too low on silicon, on average, and 0.5 eV too high on germanium. Barriers for holes were 0.7 eV too high on average, and Al₂O₃'s and HfO₂'s on silicon 0.9 to 2.3 eV too high. Nine of the alloy channels weren't compared, SiGe among them. The channel's gap, which the barrier for electrons subtracts, is unchecked, as are the density, the permittivity and the bonds.", "properties": {}}, "caveats": ["By our own rule, a cell is partly crystallised if its cations' strongest Bragg peak is over half a perfect crystal's. Glassy ones have 0.15 to 0.4 of it, and some lie between.", "The hybrid's gaps of these glasses can miss those of real films by about 2 eV either way. Silica's is 9.9 eV against a measured 8.9 (Afanas'ev and Stesmans, 2000)."], "quench_ps": 13.8, "partly_crystallised": false, "density_g_cm3": 3.511, "optical_permittivity_zz": 2.445, "gap_ev": {"r2scan": 4.998, "hse06": 5.924, "dielectric_dependent_pbe0": 8.268, "dielectric_dependent_pbe0_with_vibrations": 8.105}, "cations": {"Si": {"anions_around": 4.0, "median_bond_angstrom": 1.619}, "Ta": {"anions_around": 5.2, "median_bond_angstrom": 1.931}}, "largest_force_left_ev_angstrom": 0.03, "structure_from_learned_potential": {"lattice_angstrom": [[11.993, 0.0, 0.0], [0.0, 11.993, 0.0], [0.0, 0.0, 11.993]], "sites_fractional": [["Ta", 0.544, 0.7157, 0.9864], ["Si", 0.9938, 0.7754, 0.3439], ["Ta", 0.8904, 0.1456, 0.4837], ["O", 0.8672, 0.5008, 0.5408], ["Si", 0.8776, 0.7554, 0.996], ["O", 0.7623, 0.4534, 0.1539], ["Si", 0.5032, 0.2886, 0.276], ["O", 0.3971, 0.8114, 0.9868], ["O", 0.3255, 0.7093, 0.2846], ["O", 0.9937, 0.3501, 0.6403], ["O", 0.1605, 0.3181, 0.3787], ["Ta", 0.2985, 0.6552, 0.9549], ["O", 0.2176, 0.1123, 0.1981], ["O", 0.2118, 0.3088, 0.9866], ["O", 0.7103, 0.1429, 0.5717], ["O", 0.7048, 0.8539, 0.3418], ["O", 0.0788, 0.8141, 0.4411], ["O", 0.9169, 0.8772, 0.3011], ["Si", 0.1891, 0.8706, 0.8116], ["Ta", 0.7821, 0.1575, 0.728], ["Si", 0.1149, 0.313, 0.6849], ["Si", 0.5855, 0.0844, 0.9048], ["O", 0.8305, 0.2083, 0.8689], ["O", 0.6354, 0.7805, 0.8962], ["O", 0.8016, 0.8578, 0.0403], ["O", 0.0704, 0.7449, 0.2376], ["O", 0.0442, 0.4944, 0.4033], ["Si", 0.1181, 0.2256, 0.9379], ["Si", 0.3817, 0.9403, 0.9491], ["O", 0.7868, 0.318, 0.6768], ["O", 0.493, 0.9889, 0.8941], ["O", 0.3911, 0.4724, 0.6583], ["O", 0.1484, 0.9189, 0.1131], ["O", 0.8405, 0.6348, 0.0413], ["O", 0.2514, 0.4832, 0.491], ["O", 0.9204, 0.6716, 0.3937], ["Si", 0.7988, 0.9408, 0.307], ["O", 0.8283, 0.9988, 0.766], ["Si", 0.3152, 0.1023, 0.2927], ["Ta", 0.9302, 0.8816, 0.773], ["O", 0.5562, 0.2746, 0.4018], ["O", 0.7655, 0.0039, 0.193], ["O", 0.1894, 0.8701, 0.6786], ["O", 0.6472, 0.3709, 0.9932], ["Ta", 0.5594, 0.1837, 0.5304], ["Si", 0.4342, 0.3608, 0.7213], ["O", 0.5263, 0.198, 0.9458], ["O", 0.2605, 0.1321, 0.4132], ["O", 0.8786, 0.7617, 0.8594], ["O", 0.2036, 0.7062, 0.0737], ["Si", 0.3049, 0.3828, 0.9258], ["O", 0.2546, 0.5087, 0.9173], ["O", 0.2807, 0.803, 0.4983], ["O", 0.8014, 0.2493, 0.089], ["O", 0.6767, 0.0408, 0.9939], ["O", 0.4195, 0.1822, 0.2609], ["O", 0.4367, 0.4042, 0.2584], ["O", 0.6386, 0.1165, 0.7832], ["O", 0.4425, 0.6356, 0.8895], ["O", 0.5072, 0.8026, 0.3954], ["Si", 0.2646, 0.5112, 0.6228], ["O", 0.8578, 0.297, 0.4722], ["O", 0.9994, 0.2554, 0.9942], ["Si", 0.8723, 0.3735, 0.588], ["Si", 0.1589, 0.2083, 0.4555], ["Si", 0.7423, 0.582, 0.1184], ["O", 0.7354, 0.6556, 0.2321], ["O", 0.2329, 0.5035, 0.2792], ["O", 0.1698, 0.2343, 0.588], ["O", 0.4676, 0.2632, 0.6339], ["O", 0.2407, 0.6421, 0.6396], ["O", 0.3392, 0.0143, 0.0531], ["Si", 0.5348, 0.3326, 0.9333], ["Ta", 0.3597, 0.8298, 0.3716], ["Si", 0.2094, 0.0367, 0.0861], ["O", 0.3469, 0.9701, 0.3], ["O", 0.3847, 0.5927, 0.0938], ["O", 0.5204, 0.6087, 0.2969], ["O", 0.0418, 0.6316, 0.5717], ["O", 0.9831, 0.8285, 0.6431], ["O", 0.1797, 0.4311, 0.6925], ["O", 0.5404, 0.3763, 0.8046], ["O", 0.0034, 0.7794, 0.0325], ["O", 0.4228, 0.3819, 0.9925], ["O", 0.8895, 0.062, 0.0213], ["Si", 0.7815, 0.989, 0.0605], ["Si", 0.7039, 0.3395, 0.1112], ["Si", 0.965, 0.5746, 0.4784], ["Ta", 0.1423, 0.7587, 0.5775], ["O", 0.211, 0.7448, 0.8561], ["O", 0.8147, 0.041, 0.3973], ["O", 0.3339, 0.3237, 0.8062], ["O", 0.6111, 0.2863, 0.1936], ["O", 0.9179, 0.1251, 0.6321], ["O", 0.1087, 0.2441, 0.8024], ["Si", 0.1711, 0.4522, 0.3869], ["Si", 0.1078, 0.7889, 0.1159], ["O", 0.1487, 0.102, 0.9838], ["O", 0.0645, 0.9189, 0.8441], ["Si", 0.88, 0.195, 0.9946], ["O", 0.6272, 0.5947, 0.0503], ["Ta", 0.6095, 0.742, 0.2765], ["Ta", 0.3809, 0.5556, 0.2403], ["O", 0.4922, 0.0611, 0.4953], ["O", 0.2849, 0.9509, 0.856], ["O", 0.0383, 0.1448, 0.4339], ["O", 0.5614, 0.7936, 0.1424]]}, "structure_after_r2scan": {"lattice_angstrom": [[12.169, 0.128, 0.08], [0.128, 11.776, 0.559], [0.08, 0.559, 12.078]], "sites_fractional": [["Ta", 0.5503, 0.7274, 0.9939], ["Si", 0.9974, 0.7941, 0.3403], ["Ta", 0.8804, 0.1418, 0.4744], ["O", 0.8661, 0.5039, 0.5209], ["Si", 0.8926, 0.7513, 0.0233], ["O", 0.7567, 0.4387, 0.1631], ["Si", 0.5057, 0.2751, 0.2909], ["O", 0.3994, 0.8222, 0.9885], ["O", 0.3328, 0.7101, 0.2771], ["O", 0.9948, 0.3441, 0.6156], ["O", 0.1648, 0.3242, 0.3907], ["Ta", 0.3116, 0.6588, 0.9594], ["O", 0.2246, 0.1164, 0.1876], ["O", 0.1893, 0.317, 0.9724], ["O", 0.7226, 0.1346, 0.5656], ["O", 0.711, 0.8448, 0.3433], ["O", 0.0582, 0.8376, 0.4464], ["O", 0.9176, 0.8905, 0.2781], ["Si", 0.1977, 0.878, 0.7978], ["Ta", 0.7909, 0.1519, 0.7208], ["Si", 0.1094, 0.2993, 0.6713], ["Si", 0.5892, 0.087, 0.8891], ["O", 0.8211, 0.2067, 0.8591], ["O", 0.6332, 0.807, 0.9017], ["O", 0.8052, 0.8491, 0.0546], ["O", 0.0924, 0.7562, 0.2552], ["O", 0.0471, 0.5056, 0.3913], ["Si", 0.1028, 0.2291, 0.9306], ["Si", 0.3798, 0.9528, 0.9348], ["O", 0.7896, 0.3148, 0.6595], ["O", 0.489, 0.0044, 0.8769], ["O", 0.3823, 0.4812, 0.6517], ["O", 0.1706, 0.9163, 0.1147], ["O", 0.8615, 0.627, 0.0794], ["O", 0.2471, 0.504, 0.4833], ["O", 0.9206, 0.6867, 0.382], ["Si", 0.7951, 0.9426, 0.2991], ["O", 0.8353, 0.993, 0.7766], ["Si", 0.3098, 0.1011, 0.291], ["Ta", 0.9395, 0.8738, 0.7866], ["O", 0.5497, 0.2513, 0.4184], ["O", 0.7462, 0.0041, 0.1843], ["O", 0.1894, 0.8737, 0.6665], ["O", 0.622, 0.3853, 0.011], ["Ta", 0.5631, 0.1755, 0.5632], ["Si", 0.4324, 0.3716, 0.7265], ["O", 0.5461, 0.2024, 0.9365], ["O", 0.2464, 0.1208, 0.4067], ["O", 0.8949, 0.7534, 0.8875], ["O", 0.2109, 0.6995, 0.077], ["Si", 0.2982, 0.3796, 0.9258], ["O", 0.2686, 0.5155, 0.9188], ["O", 0.2632, 0.7875, 0.4858], ["O", 0.7846, 0.2463, 0.0736], ["O", 0.6776, 0.0272, 0.9751], ["O", 0.4169, 0.1785, 0.2702], ["O", 0.4456, 0.3981, 0.2687], ["O", 0.6384, 0.1201, 0.7618], ["O", 0.4564, 0.6489, 0.898], ["O", 0.5045, 0.7927, 0.4005], ["Si", 0.2551, 0.5123, 0.6167], ["O", 0.8558, 0.2993, 0.4557], ["O", 0.9832, 0.2593, 0.9814], ["Si", 0.8738, 0.3708, 0.5664], ["Si", 0.151, 0.1999, 0.4554], ["Si", 0.749, 0.5757, 0.1368], ["O", 0.7294, 0.6363, 0.2506], ["O", 0.2408, 0.5045, 0.274], ["O", 0.1632, 0.2106, 0.5883], ["O", 0.4786, 0.2766, 0.6494], ["O", 0.2206, 0.6376, 0.6494], ["O", 0.3393, 0.0313, 0.0309], ["Si", 0.5265, 0.3377, 0.9399], ["Ta", 0.3586, 0.8194, 0.3696], ["Si", 0.2157, 0.0423, 0.0812], ["O", 0.3478, 0.9676, 0.299], ["O", 0.4041, 0.595, 0.0972], ["O", 0.5201, 0.6012, 0.3112], ["O", 0.0377, 0.631, 0.5584], ["O", 0.9849, 0.8135, 0.6617], ["O", 0.1774, 0.4142, 0.6765], ["O", 0.527, 0.4004, 0.8136], ["O", 0.0128, 0.7866, 0.0559], ["O", 0.4077, 0.3574, 0.0009], ["O", 0.8828, 0.0593, 0.0202], ["Si", 0.7759, 0.983, 0.0571], ["Si", 0.6932, 0.3341, 0.1166], ["Si", 0.966, 0.5809, 0.4649], ["Ta", 0.1292, 0.7618, 0.5775], ["O", 0.2272, 0.7513, 0.8542], ["O", 0.8141, 0.0401, 0.3841], ["O", 0.332, 0.3261, 0.8099], ["O", 0.6132, 0.2691, 0.2094], ["O", 0.9192, 0.1181, 0.6229], ["O", 0.0955, 0.2358, 0.7957], ["Si", 0.1731, 0.4609, 0.3846], ["Si", 0.1248, 0.7878, 0.1256], ["O", 0.1375, 0.104, 0.9859], ["O", 0.0735, 0.9191, 0.8384], ["Si", 0.8677, 0.1954, 0.9853], ["O", 0.6487, 0.6091, 0.0537], ["Ta", 0.6118, 0.7357, 0.2881], ["Ta", 0.39, 0.5529, 0.2454], ["O", 0.4904, 0.0533, 0.5563], ["O", 0.2869, 0.9619, 0.839], ["O", 0.0306, 0.1475, 0.4298], ["O", 0.566, 0.7924, 0.1512]]}, "run_times": ["r²SCAN and HSE06 on the channel's crystal in our DFT code (8 atoms): 28 s on 16 vCPUs (AMD EPYC).", "melt, quench and vibrations of the glass with PET-MAD, 6 runs (107 atoms): 2,480 to 3,565 s each on 4 vCPUs (AMD EPYC).", "r²SCAN relaxation of the glass in our DFT code, 6 runs (107 atoms): 156 to 542 s each on 16 vCPUs (Intel Xeon).", "levels of the glass in our DFT code, once with HSE06 and twice with dielectric-dependent PBE0, 6 runs (107 atoms): 221 to 719 s each on 16 vCPUs (AMD EPYC, Intel Xeon).", "melt and quench of the insulator on the channel with PET-MAD, 10 runs (248 atoms): 634 to 2,780 s each on 16 vCPUs (AMD EPYC, Intel Xeon).", "r²SCAN relaxation of the stack in our DFT code, 10 runs (248 atoms): 253 to 411 s each on 16 vCPUs (AMD EPYC, Intel Xeon)."]}